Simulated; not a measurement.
{"formula": "MgZnS2", "space_group": "Cm", "property": "dielectric response", "method": {"name": "r²SCAN perturbation theory, at 0 K", "program": "dft", "known_error": "In our tests against measurements, in r²SCAN, electronic permittivities of main-group and closed-shell compounds were typically 4% too high (65 crystals), and static ones under 20 were 4% off (85, mostly measured at room temperature)."}, "notes": ["The indices and the reflectance, at normal incidence, hold well below the gap and above the vibrations, and the polarisability is by Clausius and Mossotti's relation. A single permittivity is a mean over directions, and the single index and the reflectance follow from the mean electronic permittivity. The principal indices are listed lowest first, and the birefringence is their spread.", "Tensors have x along a and y in the plane of a and b, and a Born tensor is that of the atom at its site's listed position, with a row for each direction of the field. An element's sites are numbered in the structure's order.", "The listed frequencies are harmonic, at Γ and transverse, with each degenerate set given once. Stability away from Γ wasn't calculated.", "The static permittivity is for a cell that keeps its shape, so it leaves out any part from a piezoelectric strain.", "The remaining notes are on the crystal's structure and ground state.", "The gap in r²SCAN is typically 20 to 30% too narrow, by our tests."], "caution": "Some of these results are doubtful; see the notes after them.", "structure": {"cell": {"a": 12.955, "b": 3.899, "c": 6.781, "beta": 99.9}, "sites": [["Mg", "2a", 0, 0, 0], ["Mg", "2a", 0.2462, 0, 0.7398], ["Zn", "2a", 0.4947, 0, 0.4924], ["Zn", "2a", 0.7485, 0, 0.249], ["S", "2a", 0.1913, 0, 0.0678], ["S", "2a", 0.4372, 0, 0.8008], ["S", "2a", 0.6784, 0, 0.5451], ["S", "2a", 0.9322, 0, 0.3161]], "relaxed_in": "r²SCAN", "starting_structure": "a calculated one from the Alexandria database"}, "values": {"static_permittivity": 7.38, "electronic_permittivity": 4.52, "ionic_permittivity": 2.86, "refractive_index": 2.13, "principal_refractive_indices": [2.111, 2.127, 2.139], "birefringence": 0.027, "reflectance_below_the_gap": 0.13, "electronic_polarisability_Å3_per_formula_unit": 10.9, "static_permittivity_tensor": [[7.34, 0, -0.03], [0, 7.54, 0], [-0.03, 0, 7.26]], "electronic_permittivity_tensor": [[4.52, 0, -0.01], [0, 4.57, 0], [-0.01, 0, 4.46]], "born_charges_e": [{"site": "Mg1", "mean": 1.94, "tensor": [[1.91, 0, -0.09], [0, 1.82, 0], [0.14, 0, 2.08]]}, {"site": "Mg2", "mean": 1.94, "tensor": [[1.9, 0, 0.16], [0, 1.83, 0], [-0.06, 0, 2.08]]}, {"site": "Zn1", "mean": 1.96, "tensor": [[1.98, 0, 0.08], [0, 2.09, 0], [-0.12, 0, 1.82]]}, {"site": "Zn2", "mean": 1.96, "tensor": [[1.99, 0, -0.17], [0, 2.08, 0], [0.03, 0, 1.8]]}, {"site": "S1", "mean": -1.98, "tensor": [[-1.81, 0, -0.01], [0, -2.17, 0], [-0.08, 0, -1.96]]}, {"site": "S2", "mean": -1.94, "tensor": [[-1.92, 0, 0.03], [0, -1.8, 0], [0.05, 0, -2.11]]}, {"site": "S3", "mean": -1.92, "tensor": [[-2.1, 0, 0.01], [0, -1.74, 0], [0.08, 0, -1.91]]}, {"site": "S4", "mean": -1.94, "tensor": [[-1.95, 0, -0.02], [0, -2.1, 0], [-0.05, 0, -1.78]]}], "infrared_active_frequencies_cm-1": [74, 77, 99, 103, 126, 129, 210, 219, 249, 266, 276, 281, 294, 301, 319, 342, 345, 347, 351, 358, 360], "permittivity_that_each_adds": [0.0, 0.0, 0.03, 0.0, 0.01, 0.05, 0.09, 0.02, 0.07, 0.58, 0.03, 0.37, 0.27, 0.24, 0.05, 0.0, 0.36, 0.1, 0.25, 0.32, 0.02], "other_optical_frequencies_cm-1": [], "highest_polar_longitudinal_frequency_cm-1": 418}, "ground_state": {"method": "r²SCAN", "program": "dft", "energy_above_hull_meV_per_atom": 28, "magnetic_order": "none"}, "notes_on_the_results": {"notes": ["The k-mesh may be coarse for the vibrations. It wasn't refined further, since a small error in their forces would change the static permittivity by under 4%.", "Of the 2.86 that the ions add to the mean permittivity, 0.58 comes from the vibration at 266 cm⁻¹ (kinetic energy 74% S and 25% Zn), 0.37 from that at 281 cm⁻¹ (79% S and 17% Zn) and 0.36 from that at 345 cm⁻¹ (51% Mg and 49% S). The polar vibrations' mean frequency, weighted by what each adds and taken over inverse squares, is 296 cm⁻¹. That leaves out those under 210 cm⁻¹, which together add only 0.08.", "The lowest optical vibration's kinetic energy is 64% Zn and 29% S, and the highest one's 57% Mg and 43% S."]}, "run_times": {"this_property": ["r²SCAN DFPT Γ-point phonons, permittivity and Born charges with their ground state (8 atoms, 60 k-points, further k-points of its own for the field's response): 33 s on 16 vCPUs (Intel Xeon)."]}}